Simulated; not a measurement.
{"formula": "CrSnAsO6", "space_group": "P4_2nm", "property": "Mössbauer parameters", "of": {"nucleus": "119Sn"}, "method": {"name": "r²SCAN", "program": "dft", "known_error": "In our tests its isomer shifts missed 27 measured ones by 0.12 mm/s on average, and its splittings were typically a quarter off, and too large for tin(II)."}, "notes": ["Those differ slightly, which adds to the error of any difference between the runs, and can by itself fail a check.", "The parameters are for atoms at rest. Velocities are for the γ ray of 23.87 keV. They are calculated without the U, on the structure and in the magnetic order that r²SCAN+U gave. The splitting has the sign of eQVzz, for the excited level's tabulated quadrupole moment Q of −132 mb (Stone, IAEA, INDC(NDS)-0833, 2021).", "The hyperfine field rests on the calculated magnetic order, leaves out its orbital and dipolar parts, and isn't given as a value. At Sb in Pd₂MnSb it was 15% too large (Phys. Rev. C 13, OSTI 7362589).", "The isomer shift is against CaSnO₃ or SnO₂, from the density at the nucleus by a straight line that is fitted to the measured shifts of 27 sites. How well it ranks similar crystals hasn't been tested.", "Spin–orbit coupling is left out, which can move the gradients at and beside Sn. In our tests it moved some heavy elements' by next to nothing, and Bi's in Bi₂Se₃ by over half.", "The gradients are those of the magnetic state, whose order, uneven filling of the orbitals or slight distortion can give a site a gradient or an asymmetry that the structure's symmetry forbids.", "The remaining notes are on the crystal's structure and ground state.", "In our tests on oxides, the gap in r²SCAN with a U missed measured ones by 0.5 eV on average, and was about as often too wide as too narrow.", "r²SCAN+U can choose the wrong magnetic order, or give one to a crystal that really has none."], "structure": {"cell": {"a": 4.548, "c": 8.997}, "sites": [["Cr", "2a", 0, 0, 0], ["Sn", "2a", 0, 0, 0.3315], ["As", "2a", 0, 0, 0.6657], ["O", "4c", 0.1824, 0.1824, 0.8229], ["O", "4c", 0.1912, 0.1912, 0.5134], ["O", "4c", 0.2111, 0.2111, 0.1623]], "relaxed_in": "r²SCAN+U (U = 1 eV on Cr)", "starting_structure": "a calculated one from the Alexandria database"}, "values": {"sites": {"Sn": {"isomer_shift_mm_per_s": 0.07, "quadrupole_splitting_mm_per_s": 0.41, "Vzz_1e21_V_per_m2": -4.63, "asymmetry": 0.7, "Vzz_axis": "along c", "contact_hyperfine_field_T": null}}}, "ground_state": {"method": "r²SCAN+U", "program": "dft", "energy_above_hull_meV_per_atom": 28, "magnetic_order": "antiferromagnetic"}, "notes_on_the_results": {"notes": ["At Sn the calculation gives a contact hyperfine field of size 9.5 T.", "By Löwdin's projections, Sn's valence shell holds 0.81 s and 1.45 p electrons, of which the p orbital along the axis of Vzz holds 0.49 electrons, and the two across it 0.48 each on average. These counts move charge from anions to cations, so they compare only between sites with like neighbours, and to about 0.03 electron. In our tests an imbalance of under 0.2 electron followed the gradient poorly. In a few test crystals an s electron was worth about +3.6 mm/s of shift, and a p electron −0.4."]}, "run_times": {"this_property": ["r²SCAN single point, 2 runs (36 atoms, spin-polarised): 15 s (24 k-points) and 44 s (108 k-points) on 16 vCPUs (AMD EPYC).", "r²SCAN single point with electric field gradients (36 atoms, 108 k-points, spin-polarised): 81 s on 16 vCPUs (AMD EPYC).", "r²SCAN single point (36 atoms, 108 k-points, spin-polarised): 95 s on 16 vCPUs (AMD EPYC).", "Together these used 63 vCPU-minutes."]}}